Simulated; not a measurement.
{"series": "Core levels of the products of the adsorption of BCl3 on amorphous SiO₂", "what_changes": "how the surface is ended", "about": "These values are gathered from the members' own records, and the series may have further members that aren't given here. A pair of members is compared in the methods that have both. The methods disagree on it if two put it in opposite orders, each by more than any stated margin, and it's otherwise too close to tell if one is within that margin. Signs are counted likewise. A percentage is null where the mean size is within the margin. Agreement between methods doesn't show that they're right.", "quantities": [{"quantity": "B 1s binding energy from the clean face's vacuum level, in eV", "methods_and_checks": ["Plane-wave PAW DFT in VASP 6.6.1, as the difference of total energies with and without a core hole, corrected on a surface for the hole's periodic images. Each functional takes the same structure, which r²SCAN+rVV10 in our DFT code relaxed, mostly from a learned potential's proposal. Each element's binding energies are tied to one measured line, so the functionals' agreement on their size shows little, and it's their changes between members that test them. The runs have a frozen core, and on our test molecules r²SCAN's 2p shifts of Al, Si, P and S were on average 6 to 7% larger than all-electron PySCF's, by up to 0.6 eV, and some metals' were off by as large a share or more. A small shift whose initial- and final-state parts nearly cancel can be off by a larger one. A member with unlike atoms of an element gives the sort that its note names. Unless the quantity names an element, that atom can be of another element from one member to the next, as the one that binds comes first. Outside metals each face has its own zero, its vacuum level, so a change of binding energy between faces includes that of their potentials, and spectra wouldn't show it as it stands. Members can differ in their site and coverage, and their own records have the known errors."], "members": [{"member": "amorphous SiO₂ with 4.1 Si–CH₃ per nm²", "note": "1s of B in BCl2, bonded to 2 Cl, and to C of the surface; its sort is unchecked against measurements", "r²SCAN": 197.68, "HSE06": 197.67, "PBEsol": 197.72}, {"member": "amorphous SiO₂ with 4.1 F per nm²", "note": "1s of B in BCl2, bonded to 2 Cl, and to O of the surface; its sort is unchecked against measurements", "r²SCAN": 199.64, "HSE06": 199.63, "PBEsol": 199.56}, {"member": "amorphous SiO₂ with 2.1 OSiMe₃ and 2.1 OH per nm²", "note": "1s of B in BCl2, bonded to 2 Cl, and to C of the surface; its sort is unchecked against measurements", "r²SCAN": 197.49, "HSE06": 197.47, "PBEsol": 197.5}, {"member": "dried amorphous SiO₂, with strained, exposed Si and 1.4 free OH per nm²", "note": "1s of B in BCl2, bonded to 2 Cl, and to O of the surface; its sort is unchecked against measurements", "r²SCAN": 199.26, "HSE06": 199.24, "PBEsol": 199.19}], "agreement": {"margin": 0.1, "all methods": {"on_each_member's_sign": {"agree": 4, "disagree": 0}, "on_each_pair's_order": {"agree": 6, "disagree": 0}}, "HSE06 against r²SCAN": {"on_each_member's_sign": {"agree": 4, "disagree": 0}, "on_each_pair's_order": {"agree": 6, "disagree": 0}, "mean_difference": -0.015, "mean_absolute_difference_as_percent_of_the_mean_size": 0.0, "mean_absolute_difference_in_changes_between_members_as_percent_of_their_mean_size": 0.5}, "PBEsol against r²SCAN": {"on_each_member's_sign": {"agree": 4, "disagree": 0}, "on_each_pair's_order": {"agree": 6, "disagree": 0}, "mean_difference": -0.025, "mean_absolute_difference_as_percent_of_the_mean_size": 0.0, "mean_absolute_difference_in_changes_between_members_as_percent_of_their_mean_size": 5.5}}}, {"quantity": "shift from free BCl3's B bonded to 3 Cl, in eV", "methods_and_checks": ["Plane-wave PAW DFT in VASP 6.6.1, as the difference of total energies with and without a core hole, corrected on a surface for the hole's periodic images. Each functional takes the same structure, which r²SCAN+rVV10 in our DFT code relaxed, mostly from a learned potential's proposal. Each element's binding energies are tied to one measured line, so the functionals' agreement on their size shows little, and it's their changes between members that test them. The runs have a frozen core, and on our test molecules r²SCAN's 2p shifts of Al, Si, P and S were on average 6 to 7% larger than all-electron PySCF's, by up to 0.6 eV, and some metals' were off by as large a share or more. A small shift whose initial- and final-state parts nearly cancel can be off by a larger one. A member with unlike atoms of an element gives the sort that its note names. Unless the quantity names an element, that atom can be of another element from one member to the next, as the one that binds comes first. Outside metals each face has its own zero, its vacuum level, so a change of binding energy between faces includes that of their potentials, and spectra wouldn't show it as it stands. Members can differ in their site and coverage, and their own records have the known errors."], "members": [{"member": "amorphous SiO₂ with 4.1 Si–CH₃ per nm²", "note": "1s of B in BCl2, bonded to 2 Cl, and to C of the surface; counted from free BCl3's B bonded to 3 Cl; its sort is unchecked against measurements", "r²SCAN": -2.3, "HSE06": -2.31, "PBEsol": -2.26}, {"member": "amorphous SiO₂ with 4.1 F per nm²", "note": "1s of B in BCl2, bonded to 2 Cl, and to O of the surface; counted from free BCl3's B bonded to 3 Cl; its sort is unchecked against measurements", "r²SCAN": -0.34, "HSE06": -0.35, "PBEsol": -0.42}, {"member": "amorphous SiO₂ with 2.1 OSiMe₃ and 2.1 OH per nm²", "note": "1s of B in BCl2, bonded to 2 Cl, and to C of the surface; counted from free BCl3's B bonded to 3 Cl; its sort is unchecked against measurements", "r²SCAN": -2.49, "HSE06": -2.51, "PBEsol": -2.48}, {"member": "dried amorphous SiO₂, with strained, exposed Si and 1.4 free OH per nm²", "note": "1s of B in BCl2, bonded to 2 Cl, and to O of the surface; counted from free BCl3's B bonded to 3 Cl; its sort is unchecked against measurements", "r²SCAN": -0.72, "HSE06": -0.74, "PBEsol": -0.79}], "agreement": {"margin": 0.1, "all methods": {"on_each_member's_sign": {"agree": 4, "disagree": 0}, "on_each_pair's_order": {"agree": 6, "disagree": 0}}, "HSE06 against r²SCAN": {"on_each_member's_sign": {"agree": 4, "disagree": 0}, "on_each_pair's_order": {"agree": 6, "disagree": 0}, "mean_difference": -0.015, "mean_absolute_difference_as_percent_of_the_mean_size": 1.0, "mean_absolute_difference_in_changes_between_members_as_percent_of_their_mean_size": 0.5}, "PBEsol against r²SCAN": {"on_each_member's_sign": {"agree": 4, "disagree": 0}, "on_each_pair's_order": {"agree": 6, "disagree": 0}, "mean_difference": -0.025, "mean_absolute_difference_as_percent_of_the_mean_size": 3.4, "mean_absolute_difference_in_changes_between_members_as_percent_of_their_mean_size": 5.5}}}, {"quantity": "Cl 2p3/2 binding energy from the clean face's vacuum level, in eV", "methods_and_checks": ["Plane-wave PAW DFT in VASP 6.6.1, as the difference of total energies with and without a core hole, corrected on a surface for the hole's periodic images. Each functional takes the same structure, which r²SCAN+rVV10 in our DFT code relaxed, mostly from a learned potential's proposal. Each element's binding energies are tied to one measured line, so the functionals' agreement on their size shows little, and it's their changes between members that test them. The runs have a frozen core, and on our test molecules r²SCAN's 2p shifts of Al, Si, P and S were on average 6 to 7% larger than all-electron PySCF's, by up to 0.6 eV, and some metals' were off by as large a share or more. A small shift whose initial- and final-state parts nearly cancel can be off by a larger one. A member with unlike atoms of an element gives the sort that its note names. Unless the quantity names an element, that atom can be of another element from one member to the next, as the one that binds comes first. Outside metals each face has its own zero, its vacuum level, so a change of binding energy between faces includes that of their potentials, and spectra wouldn't show it as it stands. Members can differ in their site and coverage, and their own records have the known errors."], "members": [{"member": "amorphous SiO₂ with 4.1 Si–CH₃ per nm²", "note": "2p3/2 of Cl, bonded to Si of the surface; its sort is unchecked against measurements", "r²SCAN": 204.89, "HSE06": 204.87, "PBEsol": 204.84}, {"member": "amorphous SiO₂ with 4.1 F per nm²", "note": "2p3/2 of Cl, bonded to Si of the surface; its sort is unchecked against measurements", "r²SCAN": 206.05, "HSE06": 206.05, "PBEsol": 205.98}, {"member": "amorphous SiO₂ with 2.1 OSiMe₃ and 2.1 OH per nm²", "note": "2p3/2 of Cl, bonded to Si of the surface; its sort is unchecked against measurements", "r²SCAN": 204.58, "HSE06": 204.55, "PBEsol": 204.52}, {"member": "dried amorphous SiO₂, with strained, exposed Si and 1.4 free OH per nm²", "note": "2p3/2 of Cl, bonded to Si of the surface; its sort is unchecked against measurements", "r²SCAN": 206.03, "HSE06": 206.04, "PBEsol": 205.99}], "agreement": {"margin": 0.1, "all methods": {"on_each_member's_sign": {"agree": 4, "disagree": 0}, "on_each_pair's_order": {"agree": 5, "disagree": 0, "too_close_to_tell": 1}}, "HSE06 against r²SCAN": {"on_each_member's_sign": {"agree": 4, "disagree": 0}, "on_each_pair's_order": {"agree": 5, "disagree": 0, "too_close_to_tell": 1}, "mean_difference": -0.01, "mean_absolute_difference_as_percent_of_the_mean_size": 0.0, "mean_absolute_difference_in_changes_between_members_as_percent_of_their_mean_size": 2.5}, "PBEsol against r²SCAN": {"on_each_member's_sign": {"agree": 4, "disagree": 0}, "on_each_pair's_order": {"agree": 5, "disagree": 0, "too_close_to_tell": 1}, "mean_difference": -0.055, "mean_absolute_difference_as_percent_of_the_mean_size": 0.0, "mean_absolute_difference_in_changes_between_members_as_percent_of_their_mean_size": 1.8}}}, {"quantity": "shift from free BCl3's Cl bonded to B, in eV", "methods_and_checks": ["Plane-wave PAW DFT in VASP 6.6.1, as the difference of total energies with and without a core hole, corrected on a surface for the hole's periodic images. Each functional takes the same structure, which r²SCAN+rVV10 in our DFT code relaxed, mostly from a learned potential's proposal. Each element's binding energies are tied to one measured line, so the functionals' agreement on their size shows little, and it's their changes between members that test them. The runs have a frozen core, and on our test molecules r²SCAN's 2p shifts of Al, Si, P and S were on average 6 to 7% larger than all-electron PySCF's, by up to 0.6 eV, and some metals' were off by as large a share or more. A small shift whose initial- and final-state parts nearly cancel can be off by a larger one. A member with unlike atoms of an element gives the sort that its note names. Unless the quantity names an element, that atom can be of another element from one member to the next, as the one that binds comes first. Outside metals each face has its own zero, its vacuum level, so a change of binding energy between faces includes that of their potentials, and spectra wouldn't show it as it stands. Members can differ in their site and coverage, and their own records have the known errors."], "members": [{"member": "amorphous SiO₂ with 4.1 Si–CH₃ per nm²", "note": "2p3/2 of Cl, bonded to Si of the surface; counted from free BCl3's Cl bonded to B; its sort is unchecked against measurements", "r²SCAN": -1.99, "HSE06": -2.02, "PBEsol": -2.03}, {"member": "amorphous SiO₂ with 4.1 F per nm²", "note": "2p3/2 of Cl, bonded to Si of the surface; counted from free BCl3's Cl bonded to B; its sort is unchecked against measurements", "r²SCAN": -0.83, "HSE06": -0.84, "PBEsol": -0.89}, {"member": "amorphous SiO₂ with 2.1 OSiMe₃ and 2.1 OH per nm²", "note": "2p3/2 of Cl, bonded to Si of the surface; counted from free BCl3's Cl bonded to B; its sort is unchecked against measurements", "r²SCAN": -2.29, "HSE06": -2.34, "PBEsol": -2.35}, {"member": "dried amorphous SiO₂, with strained, exposed Si and 1.4 free OH per nm²", "note": "2p3/2 of Cl, bonded to Si of the surface; counted from free BCl3's Cl bonded to B; its sort is unchecked against measurements", "r²SCAN": -0.85, "HSE06": -0.85, "PBEsol": -0.88}], "agreement": {"margin": 0.1, "all methods": {"on_each_member's_sign": {"agree": 4, "disagree": 0}, "on_each_pair's_order": {"agree": 5, "disagree": 0, "too_close_to_tell": 1}}, "HSE06 against r²SCAN": {"on_each_member's_sign": {"agree": 4, "disagree": 0}, "on_each_pair's_order": {"agree": 5, "disagree": 0, "too_close_to_tell": 1}, "mean_difference": -0.0225, "mean_absolute_difference_as_percent_of_the_mean_size": 1.5, "mean_absolute_difference_in_changes_between_members_as_percent_of_their_mean_size": 3.1}, "PBEsol against r²SCAN": {"on_each_member's_sign": {"agree": 4, "disagree": 0}, "on_each_pair's_order": {"agree": 5, "disagree": 0, "too_close_to_tell": 1}, "mean_difference": -0.0475, "mean_absolute_difference_as_percent_of_the_mean_size": 3.2, "mean_absolute_difference_in_changes_between_members_as_percent_of_their_mean_size": 2.0}}}, {"quantity": "shift from the substrate's own line, of a surface atom that the species has changed, in eV", "methods_and_checks": ["Plane-wave PAW DFT in VASP 6.6.1, as the difference of total energies with and without a core hole, corrected on a surface for the hole's periodic images. Each functional takes the same structure, which r²SCAN+rVV10 in our DFT code relaxed, mostly from a learned potential's proposal. Each element's binding energies are tied to one measured line, so the functionals' agreement on their size shows little, and it's their changes between members that test them. The runs have a frozen core, and on our test molecules r²SCAN's 2p shifts of Al, Si, P and S were on average 6 to 7% larger than all-electron PySCF's, by up to 0.6 eV, and some metals' were off by as large a share or more. A small shift whose initial- and final-state parts nearly cancel can be off by a larger one. A member with unlike atoms of an element gives the sort that its note names. Unless the quantity names an element, that atom can be of another element from one member to the next, as the one that binds comes first. Outside metals each face has its own zero, its vacuum level, so a change of binding energy between faces includes that of their potentials, and spectra wouldn't show it as it stands. Members can differ in their site and coverage, and their own records have the known errors."], "members": [{"member": "amorphous SiO₂ with 4.1 Si–CH₃ per nm²", "note": "2p3/2 of surface Si bonded to 2 O and C, and to Cl of the species; its sort is unchecked against measurements", "r²SCAN": -0.57, "HSE06": -0.56, "PBEsol": -0.51}, {"member": "amorphous SiO₂ with 4.1 F per nm²", "note": "2p3/2 of surface Si bonded to 3 O, and to Cl of the species; its sort is unchecked against measurements", "r²SCAN": -0.1, "HSE06": -0.1, "PBEsol": -0.11}, {"member": "amorphous SiO₂ with 2.1 OSiMe₃ and 2.1 OH per nm²", "note": "2p3/2 of surface Si bonded to O and 2 C, and to Cl of the species; its sort is unchecked against measurements", "r²SCAN": -1.57, "HSE06": -1.58, "PBEsol": -1.45}, {"member": "dried amorphous SiO₂, with strained, exposed Si and 1.4 free OH per nm²", "note": "2p3/2 of surface Si bonded to 3 O, and to Cl of the species; its sort is unchecked against measurements", "r²SCAN": 0.36, "HSE06": 0.37, "PBEsol": 0.34}], "agreement": {"margin": 0.1, "all methods": {"on_each_member's_sign": {"agree": 3, "disagree": 0, "too_close_to_tell": 1}, "on_each_pair's_order": {"agree": 6, "disagree": 0}}, "HSE06 against r²SCAN": {"on_each_member's_sign": {"agree": 3, "disagree": 0, "too_close_to_tell": 1}, "on_each_pair's_order": {"agree": 6, "disagree": 0}, "mean_difference": 0.0025, "mean_absolute_difference_as_percent_of_the_mean_size": 1.2, "mean_absolute_difference_in_changes_between_members_as_percent_of_their_mean_size": 1.1}, "PBEsol against r²SCAN": {"on_each_member's_sign": {"agree": 3, "disagree": 0, "too_close_to_tell": 1}, "on_each_pair's_order": {"agree": 6, "disagree": 0}, "mean_difference": 0.0375, "mean_absolute_difference_as_percent_of_the_mean_size": 8.1, "mean_absolute_difference_in_changes_between_members_as_percent_of_their_mean_size": 7.8}}}]}